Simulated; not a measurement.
{"formula": "W", "space_group": "Pm-3n", "property": "dilute substitutional solute", "of": {"solute": "Mo"}, "method": {"name": "r²SCAN supercell, relaxed in a fixed cell and corrected for its strain", "program": "dft", "known_error": "In pure non-magnetic metals, plain r²SCAN missed 22 measured heats of solution by 0.13 eV on average and up to 0.5, 32 changes of volume by 0.6 Å³ and up to 3.8, with transition metals' the worst, and 18 bindings with a vacancy by 0.07 eV and up to 0.2, and all three heats at saturation were 0.3 to 0.7 eV too high."}, "notes": ["One atom of Mo took the place of one of W in a supercell of 64 atoms that repeats every 10.1 Å, and the atoms were relaxed in the fixed cell. Each of two unlike sites was calculated.", "No site between the atoms was calculated. Each relaxation kept its starting symmetry, so a lower form with less would have been missed. Zero-point motion and the entropy of vibrations are left out.", "An element's sites are numbered in the order in which the structure lists them.", "The values leave out spin–orbit coupling.", "The remaining notes are on the crystal's structure and ground state.", "A real form can lie above another if it is made at high pressure or temperature. DFT can also misrank two forms, as r²SCAN puts rutile above anatase, and hcp Co above bcc."], "structure": {"cell": {"a": 5.054}, "sites": [["W", "2a", 0, 0, 0], ["W", "6c", 0.25, 0, 0.5]], "relaxed_in": "r²SCAN", "starting_structure": "a calculated one from the Open Quantum Materials Database"}, "values": {"replaces": "W", "site": ["W", "6c", 0.25, 0, 0.5], "heat_of_solution_from_its_element_eV": 0.08, "the_same_with_the_replaced_atom_put_in_its_reference_form_eV": -0.03, "heat_of_solution_at_saturation_eV": null, "change_of_volume_Å3_per_solute_atom": -0.2, "strongest_binding_with_a_neighbouring_vacancy_that_is_not_rare_eV": 0.0}, "ground_state": {"method": "r²SCAN", "program": "dft", "energy_above_hull_meV_per_atom": 111, "magnetic_order": "none"}, "notes_on_the_results": {"notes": ["Its heat of solution on W2 is −0.03 eV, counted from bcc Mo (space group Im-3m). It would be 0.06 eV on W1. At saturation the heat on W2 is −0.01 eV, with a chemical potential, counted from the element at 0 K, of −0.02 eV for Mo, in equilibrium with solid W₇Mo from Alexandria. That heat depends on how stable solid W₇Mo really is, for which only a predicted structure was used. The heats in these notes put the replaced atom in its element's reference form, which by this method lies 110 meV per atom below the host. That lowers them by as much, or by more where a compound sets one. The heat at saturation isn't settled for this form of the host, and is only for information.", "Relaxing moves the nearest atoms: 6 W by 0.01 Å inwards on average. By the cell's stress and the host's bulk modulus, each atom of Mo would hardly change the crystal's volume, by −0.2 Å³. The Mo has next to no moment.", "Its binding energy with a vacancy of W2 at 2.53 Å is 0.00 eV, which is too little to tell from none. There the Mo, which is on W2, moves 0.11 Å towards the empty site. With other neighbours it is 0.04 eV for W1 at 2.83 Å. Each is counted from the solute and the vacancy in cells of their own, with every cell corrected for its strain. A lone vacancy takes 3.74 eV on W2 and 4.17 eV on W1. A kind that takes over 0.3 eV more than the cheapest is rare, and its binding doesn't count.", "The remaining notes are on the crystal's structure and ground state.", "The crystal lies 111 meV per atom above another structure of this formula, a measured one (COD 9006486) in space group Im-3m."]}, "run_times": {"this_property": ["Choice of a supercell: 2 s on 16 vCPUs (AMD EPYC).", "r²SCAN single point, 3 runs (8 atoms, 1,024 k-points): 7 to 11 s each on 4 vCPUs (AMD EPYC), summing to 27 s.", "r²SCAN single point, 14 runs: from 31 s (63 atoms, 3×3×3 k-mesh, spin-polarised) to 5.2 min (63 atoms, 128 k-points) on 16 vCPUs (AMD EPYC), summing to 29 min.", "r²SCAN relaxation in a fixed cell, 12 runs (3×3×3 k-mesh): from 12 s (64 atoms, 2 steps) to 2.5 min (63 atoms, 6 steps) on 16 vCPUs, summing to 14 min.", "Together these used 11 vCPU-hours.", "Its runs, timed or not, include those on the perfect crystal, but not any shared ones behind its elements' energies and its competing phases."]}}